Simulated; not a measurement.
{"material": "PtSb on 3C-SiC(001)", "family": "contacts to silicon carbide", "design": {"semiconductor": "3C-SiC", "face": "(001)", "contact": "PtSb"}, "name": "PtSb on 3C-SiC(001)", "semiconductor": "3C-SiC", "semiconductor_face": "(001)", "contact": "PtSb", "contact_structure": "relaxed from COD 1538731", "contact_space_group": "P6_3/mmc", "spin": "none, so any magnetic order is left out", "terminating_element": null, "segregated_element": null, "method": "Periodic cells of alternating semiconductor and contact, each with two interfaces and its own orientation of the contact, which takes the strain. The learned potential PET-MAD chose each cell's endings and arrangement. Our DFT code then relaxed all but the semiconductor's middle in r²SCAN (PAW, 480 eV). A barrier joins r²SCAN's Fermi level to the bulk's HSE06 band edges through the electrostatic potential in that middle, with spin–orbit coupling in the valence edge. It and the interface energy are means of the cell's two interfaces. The interface energy is against the bulk semiconductor and the strained contact, whose strain energy is the learned potential's, at the chemical potentials given, which are in the middle of any range that is left free, and against the pure element for any added atoms. That with no reservoir has each cell at the potentials that favour it least, of those that the two crystals allow. A relaxation has settled once its forces are under 0.12 eV/Å and the next step promises under 0.03 eV, or once they are under 0.35 eV/Å and two steps have gained under 0.03 eV.", "check_against_measurements": {"summary": "This method failed its comparison with measurements on such contacts. Against 8 published barriers of cleanly laid or reacted contacts on bare 6H-SiC, it was 0.39 eV off (root mean square), and 0.18 eV too high on average. Seven more, on oxygen-covered 3C-SiC, were 0.71 eV too low. Over all 15, the difference between two contacts was 0.51 eV off, which is worse than the 0.41 eV of predicting none, and had the right sign in only 12 of 23 pairs that differ by 0.2 eV or more. Most compounds, and interface energies, are unchecked. The calculated gaps are 0.11 to 0.14 eV under the measured ones in Hara's thesis (Kyoto University). So these values are this method's, and aren't known to be a real contact's.", "properties": {}}, "notes": ["every interface is clean and at 0 K; the search lets the outer 3 to 4 Å of each crystal mix, which for a reactive metal can take up most or all of the contact, as that may be only 11 Å thick", "the search is short and can miss the lowest arrangement, and the barriers have no image lowering or band bending", "the k-mesh is shifted to leave out the zone's centre, so states at a band's very edge aren't sampled; a negative barrier means that the Fermi level lies in the band, and its size is rough", "VASP supplied the band edges' small steps from the k-mesh to the true extrema, and the spin–orbit shift"], "electron_barrier_eV": 0.63, "hole_barrier_eV": 1.59, "hse06_band_gap_eV": 2.22, "interface_energy_J_per_m2": 0.74, "interface_energy_with_no_reservoir_J_per_m2": 1.31, "values_are": "means over the cells", "cells_without_a_result": 0, "barrier_standard_error_eV": 0.19, "barrier_standard_error_is": "from the 0.27 eV by which such a contact's cells usually scatter", "chemical_potentials_against_the_elements_eV": {"Si": -0.36, "C": -0.36, "Pt": -0.43, "Sb": -0.43}, "cells": [{"contact_face": "(10-10)", "contact_strains_percent": [2.0, -6.1], "area_angstrom2": 66.3, "formula": "C70Pt26Sb18Si77", "electron_barrier_eV": 0.73, "hole_barrier_eV": 1.49, "interface_energy_J_per_m2": 0.55, "rough_electron_barriers_at_the_semiconductors_upper_and_lower_faces_from_the_field_in_its_middle_eV": [0.78, 0.68], "k_mesh": [4, 4, 1], "largest_force_eV_per_angstrom": 0.083, "relaxation_settled": true, "thickest_mixed_layer_angstrom": 0.0, "contact_atoms": 44, "contact_atoms_over_3.6_angstrom_from_the_semiconductors": 28, "structure_from_the_learned_potential": {"lattice_angstrom": [[3.079, 6.157, 0.0], [-9.236, 3.079, 0.0], [4.52, -0.107, 37.006]], "species": ["Sb", "Sb", "Sb", "Sb", "Sb", "Sb", "Pt", "Pt", "Pt", "Pt", "Pt", "Pt", "Pt", "Si", "Si", "Si", "Si", "Si", "Si", "Si", "C", "C", "C", "C", "C", "C", "C", "Si", "Si", "Si", "Si", "Si", "Si", "Si", "C", "C", "C", "C", "C", "C", "C", "Si", "Si", "Si", "Si", "Si", "Si", "Si", "C", "C", "C", "C", "C", "C", "C", "Si", "Si", "Si", "Si", "Si", "Si", "Si", "C", "C", "C", "C", "C", "C", "C", "Si", "Si", "Si", "Si", "Si", "Si", "Si", "C", "C", "C", "C", "C", "C", "C", "Si", "Si", "Si", "Si", "Si", "Si", "Si", "C", "C", "C", "C", "C", "C", "C", "Si", "Si", "Si", "Si", "Si", "Si", "Si", "C", "C", "C", "C", "C", "C", "C", "Si", "Si", "Si", "Si", "Si", "Si", "Si", "C", "C", "C", "C", "C", "C", "C", "Si", "Si", "Si", "Si", "Si", "Si", "Si", "C", "C", "C", "C", "C", "C", "C", "Si", "Si", "Si", "Si", "Si", "Si", "Si", "C", "C", "C", "C", "C", "C", "C", "Si", "Si", "Si", "Si", "Si", "Si", "Si", "Pt", "Pt", "Pt", "Pt", "Pt", "Pt", "Pt", "Sb", "Sb", "Sb", "Sb", "Sb", "Sb", "Pt", "Pt", "Pt", "Pt", "Pt", "Pt", "Sb", "Sb", "Sb", "Sb", "Sb", "Sb", "Pt", "Pt", "Pt", "Pt", "Pt", "Pt"], "cartesian_positions_angstrom": [[-4.498, 4.528, -17.008], [-8.388, 4.239, -16.76], [-0.812, 4.969, -16.77], [-6.459, 7.29, -16.073], [-3.056, 7.765, -15.944], [-2.336, 1.579, -15.572], [-4.508, 3.219, -14.362], [-4.587, 6.066, -14.319], [-7.795, 3.017, -14.281], [-1.428, 6.377, -14.3], [-1.439, 3.633, -14.304], [1.452, 5.632, -14.175], [-7.775, 5.809, -14.249], [-6.144, 3.1, -12.618], [-3.015, 3.153, -12.564], [-3.046, 6.174, -12.567], [3.032, 6.137, -12.528], [-6.163, 6.126, -12.577], [-0.032, 3.091, -12.517], [-0.004, 6.155, -12.455], [-3.069, 7.722, -11.481], [-3.057, 1.586, -11.455], [-6.161, 7.667, -11.446], [-6.157, 4.606, -11.458], [-0.038, 1.532, -11.44], [-3.067, 4.654, -11.43], [-0.006, 4.613, -11.384], [-4.608, 7.697, -10.372], [-4.617, 1.566, -10.369], [-7.7, 4.61, -10.368], [-4.619, 4.628, -10.362], [1.548, 4.607, -10.331], [-1.547, 1.55, -10.33], [-1.548, 4.629, -10.319], [-7.7, 3.077, -9.276], [-4.616, 6.165, -9.272], [-4.617, 3.091, -9.269], [-7.697, 6.144, -9.262], [-1.539, 6.183, -9.265], [1.538, 6.158, -9.258], [-1.546, 3.084, -9.245], [-6.159, 3.083, -8.177], [-6.154, 6.157, -8.173], [-3.08, 6.169, -8.172], [-6.155, 9.236, -8.17], [0.001, 3.078, -8.164], [-0.002, 6.164, -8.166], [-3.085, 3.084, -8.162], [-6.157, 4.619, -7.084], [-3.08, 4.627, -7.082], [-6.157, 7.697, -7.084], [-3.081, 7.705, -7.083], [-0.001, 4.621, -7.082], [0.001, 1.539, -7.079], [-3.081, 1.544, -7.077], [-1.54, 4.621, -5.99], [-4.619, 4.621, -5.99], [1.54, 4.62, -5.991], [-7.695, 4.619, -5.989], [-4.619, 7.698, -5.99], [-4.621, 1.542, -5.989], [-1.54, 1.541, -5.988], [-1.54, 3.081, -4.902], [-1.54, 6.159, -4.901], [-7.696, 6.159, -4.902], [1.539, 6.158, -4.901], [-4.618, 3.081, -4.902], [-4.618, 6.159, -4.901], [-7.696, 3.08, -4.902], [0.0, 0.0, -3.81], [0.0, 3.079, -3.81], [-6.157, 3.079, -3.81], [-6.157, 6.157, -3.81], [0.0, 6.157, -3.81], [-3.079, 3.079, -3.81], [-3.079, 6.157, -3.81], [0.0, 1.539, -2.721], [0.0, 4.618, -2.721], [-6.157, 4.618, -2.721], [-6.157, 7.696, -2.721], [-3.079, 1.539, -2.721], [-3.079, 4.618, -2.721], [-3.079, 7.696, -2.721], [-4.618, 7.696, -1.633], [-7.696, 4.618, -1.633], [-4.618, 1.539, -1.633], [-4.618, 4.618, -1.633], [1.539, 4.618, -1.633], [-1.539, 1.539, -1.633], [-1.539, 4.618, -1.633], [-7.696, 3.079, -0.544], [-7.696, 6.157, -0.544], [-4.618, 3.079, -0.544], [-4.618, 6.157, -0.544], [1.539, 6.157, -0.544], [-1.539, 3.079, -0.544], [-1.539, 6.157, -0.544], [-3.079, 6.157, 0.544], [-6.157, 3.079, 0.544], [0.0, 6.157, 0.544], [-3.079, 3.079, 0.544], [-6.157, 6.157, 0.544], [0.0, 0.0, 0.544], [0.0, 3.079, 0.544], [-3.079, 7.696, 1.633], [-6.157, 4.618, 1.633], [-3.079, 1.539, 1.633], [-3.079, 4.618, 1.633], [-6.157, 7.696, 1.633], [0.0, 1.539, 1.633], [0.0, 4.618, 1.633], [-1.539, 4.618, 2.721], [-4.618, 1.539, 2.721], [1.539, 4.618, 2.721], [-1.539, 1.539, 2.721], [-4.618, 4.618, 2.721], [-4.618, 7.696, 2.721], [-7.696, 4.618, 2.721], [-1.539, 6.157, 3.81], [-4.618, 3.079, 3.81], [1.539, 6.157, 3.81], [-1.539, 3.079, 3.81], [-4.618, 6.157, 3.81], [-7.696, 3.079, 3.81], [1.539, 3.079, 3.81], [0.002, 3.071, 4.896], [-0.001, 6.16, 4.895], [-6.155, 6.148, 4.901], [0.004, -0.01, 4.897], [-3.081, 3.083, 4.897], [-3.08, 6.163, 4.901], [-6.157, 3.077, 4.902], [0.002, 4.615, 5.977], [-3.091, 4.625, 5.99], [-6.144, 7.685, 5.992], [0.007, 1.525, 5.989], [-3.084, 1.547, 5.988], [-6.156, 4.609, 6.004], [-3.081, 7.702, 6.005], [-1.541, 4.629, 7.053], [1.545, 4.599, 7.057], [-1.539, 1.534, 7.062], [-7.696, 4.58, 7.094], [-4.616, 1.568, 7.091], [-4.62, 4.628, 7.103], [-4.616, 7.681, 7.106], [-1.541, 3.087, 8.127], [1.544, 6.14, 8.133], [-7.69, 6.134, 8.14], [-1.541, 6.169, 8.136], [-7.695, 3.035, 8.224], [-4.617, 3.114, 8.215], [-4.618, 6.153, 8.226], [0.002, 3.072, 9.203], [0.001, 6.143, 9.209], [-3.037, 3.137, 9.28], [3.04, 6.102, 9.292], [-6.187, 6.117, 9.306], [-3.044, 6.191, 9.294], [-6.15, 3.075, 9.357], [-0.026, 4.598, 10.942], [-2.981, 1.514, 10.923], [-0.092, 1.57, 10.939], [-2.768, 4.703, 11.059], [-6.52, 7.609, 11.059], [-2.733, 7.65, 11.129], [-6.477, 4.643, 11.146], [-4.435, 3.398, 12.611], [-7.847, 2.681, 12.568], [1.203, 6.16, 12.902], [-1.131, 3.078, 12.993], [-6.696, 5.77, 13.737], [-2.552, 6.415, 13.667], [-0.32, 5.837, 15.11], [-8.331, 3.839, 15.036], [-4.457, 4.796, 15.022], [0.346, 3.292, 15.264], [-4.757, 7.412, 14.959], [-4.03, 2.202, 15.045], [2.066, 5.238, 16.168], [-6.178, 3.032, 16.366], [-2.069, 3.993, 16.243], [-0.568, 7.233, 17.47], [0.533, 1.782, 17.557], [-4.679, 6.049, 17.419], [-2.129, 5.445, 18.673], [1.831, 6.326, 18.746], [-6.204, 4.348, 18.886], [-1.953, 2.782, 18.671], [-7.135, 6.799, 18.397], [-3.269, 7.876, 18.712]]}, "structure_relaxed_in_r2scan": {"lattice_angstrom": [[3.079, 6.157, 0.0], [-9.236, 3.079, 0.0], [4.488, -0.207, 36.892]], "species": ["Sb", "Sb", "Sb", "Sb", "Sb", "Sb", "Pt", "Pt", "Pt", "Pt", "Pt", "Pt", "Pt", "Si", "Si", "Si", "Si", "Si", "Si", "Si", "C", "C", "C", "C", "C", "C", "C", "Si", "Si", "Si", "Si", "Si", "Si", "Si", "C", "C", "C", "C", "C", "C", "C", "Si", "Si", "Si", "Si", "Si", "Si", "Si", "C", "C", "C", "C", "C", "C", "C", "Si", "Si", "Si", "Si", "Si", "Si", "Si", "C", "C", "C", "C", "C", "C", "C", "Si", "Si", "Si", "Si", "Si", "Si", "Si", "C", "C", "C", "C", "C", "C", "C", "Si", "Si", "Si", "Si", "Si", "Si", "Si", "C", "C", "C", "C", "C", "C", "C", "Si", "Si", "Si", "Si", "Si", "Si", "Si", "C", "C", "C", "C", "C", "C", "C", "Si", "Si", "Si", "Si", "Si", "Si", "Si", "C", "C", "C", "C", "C", "C", "C", "Si", "Si", "Si", "Si", "Si", "Si", "Si", "C", "C", "C", "C", "C", "C", "C", "Si", "Si", "Si", "Si", "Si", "Si", "Si", "C", "C", "C", "C", "C", "C", "C", "Si", "Si", "Si", "Si", "Si", "Si", "Si", "Pt", "Pt", "Pt", "Pt", "Pt", "Pt", "Pt", "Sb", "Sb", "Sb", "Sb", "Sb", "Sb", "Pt", "Pt", "Pt", "Pt", "Pt", "Pt", "Sb", "Sb", "Sb", "Sb", "Sb", "Sb", "Pt", "Pt", "Pt", "Pt", "Pt", "Pt"], "cartesian_positions_angstrom": [[-4.408, 4.554, -16.888], [-8.386, 4.442, -16.644], [-0.708, 4.948, -16.7], [-6.406, 7.359, -16.004], [-3.034, 7.732, -15.876], [-2.441, 1.581, -15.527], [-4.57, 3.208, -14.392], [-4.551, 6.048, -14.377], [-7.718, 3.073, -14.299], [-1.471, 6.29, -14.289], [-1.517, 3.578, -14.232], [1.412, 5.633, -14.172], [-7.733, 5.847, -14.249], [-6.136, 3.098, -12.572], [-3.075, 3.129, -12.54], [-3.061, 6.152, -12.535], [3.042, 6.132, -12.56], [-6.135, 6.127, -12.569], [-0.008, 3.086, -12.526], [-0.033, 6.143, -12.445], [-3.073, 7.708, -11.465], [-3.069, 1.569, -11.446], [-6.15, 7.674, -11.453], [-6.146, 4.611, -11.44], [-0.034, 1.526, -11.457], [-3.078, 4.632, -11.411], [-0.004, 4.599, -11.377], [-4.613, 7.697, -10.365], [-4.622, 1.553, -10.357], [-7.701, 4.61, -10.371], [-4.621, 4.622, -10.339], [1.553, 4.605, -10.338], [-1.543, 1.542, -10.34], [-1.546, 4.611, -10.316], [-7.7, 3.078, -9.271], [-4.616, 6.164, -9.26], [-4.619, 3.08, -9.255], [-7.696, 6.142, -9.261], [-1.538, 6.169, -9.259], [1.541, 6.154, -9.258], [-1.544, 3.071, -9.24], [-6.162, 3.079, -8.172], [-6.156, 6.154, -8.17], [-3.08, 6.162, -8.168], [-6.155, 9.236, -8.171], [0.003, 3.074, -8.165], [0.001, 6.157, -8.168], [-3.083, 3.075, -8.16], [-6.157, 4.616, -7.08], [-3.078, 4.62, -7.079], [-6.158, 7.696, -7.082], [-3.081, 7.699, -7.079], [0.0, 4.617, -7.08], [0.002, 1.536, -7.077], [-3.08, 1.536, -7.074], [-1.539, 4.618, -5.989], [-4.618, 4.618, -5.989], [1.54, 4.618, -5.99], [-7.695, 4.618, -5.988], [-4.619, 7.696, -5.99], [-4.62, 1.539, -5.988], [-1.539, 1.538, -5.987], [-1.539, 3.078, -4.9], [-1.54, 6.157, -4.899], [-7.696, 6.158, -4.9], [1.539, 6.156, -4.899], [-4.618, 3.079, -4.9], [-4.618, 6.157, -4.9], [-7.696, 3.078, -4.9], [0.0, 0.0, -3.81], [0.0, 3.079, -3.81], [-6.157, 3.079, -3.81], [-6.157, 6.157, -3.81], [0.0, 6.157, -3.81], [-3.079, 3.079, -3.81], [-3.079, 6.157, -3.81], [0.0, 1.539, -2.721], [0.0, 4.618, -2.721], [-6.157, 4.618, -2.721], [-6.157, 7.696, -2.721], [-3.079, 1.539, -2.721], [-3.079, 4.618, -2.721], [-3.079, 7.696, -2.721], [-4.618, 7.696, -1.633], [-7.696, 4.618, -1.633], [-4.618, 1.539, -1.633], [-4.618, 4.618, -1.633], [1.539, 4.618, -1.633], [-1.539, 1.539, -1.633], [-1.539, 4.618, -1.633], [-7.696, 3.079, -0.544], [-7.696, 6.157, -0.544], [-4.618, 3.079, -0.544], [-4.618, 6.157, -0.544], [1.539, 6.157, -0.544], [-1.539, 3.079, -0.544], [-1.539, 6.157, -0.544], [-3.079, 6.157, 0.544], [-6.157, 3.079, 0.544], [0.0, 6.157, 0.544], [-3.079, 3.079, 0.544], [-6.157, 6.157, 0.544], [0.0, 0.0, 0.544], [0.0, 3.079, 0.544], [-3.079, 7.696, 1.633], [-6.157, 4.618, 1.633], [-3.079, 1.539, 1.633], [-3.079, 4.618, 1.633], [-6.157, 7.696, 1.633], [0.0, 1.539, 1.633], [0.0, 4.618, 1.633], [-1.539, 4.618, 2.721], [-4.618, 1.539, 2.721], [1.539, 4.618, 2.721], [-1.539, 1.539, 2.721], [-4.618, 4.618, 2.721], [-4.618, 7.696, 2.721], [-7.696, 4.618, 2.721], [-1.539, 6.157, 3.81], [-4.618, 3.079, 3.81], [1.539, 6.157, 3.81], [-1.539, 3.079, 3.81], [-4.618, 6.157, 3.81], [-7.696, 3.079, 3.81], [1.539, 3.079, 3.81], [0.002, 3.074, 4.899], [0.0, 6.162, 4.895], [-6.16, 6.153, 4.903], [0.001, -0.006, 4.9], [-3.08, 3.085, 4.898], [-3.081, 6.165, 4.9], [-6.159, 3.079, 4.902], [0.003, 4.62, 5.974], [-3.089, 4.63, 5.987], [-6.153, 7.69, 5.991], [0.003, 1.528, 5.991], [-3.084, 1.547, 5.983], [-6.164, 4.612, 5.999], [-3.086, 7.703, 5.997], [-1.537, 4.636, 7.052], [1.538, 4.608, 7.067], [-1.544, 1.537, 7.067], [-7.703, 4.587, 7.098], [-4.618, 1.566, 7.078], [-4.626, 4.631, 7.088], [-4.624, 7.689, 7.097], [-1.538, 3.098, 8.115], [1.528, 6.145, 8.146], [-7.69, 6.137, 8.151], [-1.546, 6.182, 8.137], [-7.709, 3.035, 8.224], [-4.623, 3.112, 8.18], [-4.63, 6.162, 8.208], [-0.007, 3.066, 9.201], [-0.017, 6.182, 9.234], [-3.05, 3.176, 9.237], [3.021, 6.096, 9.301], [-6.183, 6.112, 9.298], [-3.061, 6.184, 9.258], [-6.145, 3.07, 9.31], [-0.126, 4.586, 10.933], [-2.921, 1.621, 10.934], [-0.068, 1.558, 10.962], [-2.922, 4.746, 11.093], [-6.58, 7.572, 11.097], [-2.741, 7.661, 11.122], [-6.366, 4.592, 11.135], [-4.393, 3.234, 12.685], [-7.847, 2.684, 12.486], [1.1, 6.133, 12.791], [-1.024, 3.037, 13.026], [-6.705, 5.815, 13.636], [-2.62, 6.175, 13.49], [-0.424, 5.841, 14.974], [-8.291, 3.812, 15.027], [-4.6, 4.754, 14.972], [0.384, 3.281, 15.311], [-4.624, 7.398, 14.783], [-3.655, 2.287, 15.179], [2.025, 5.315, 16.073], [-6.092, 2.917, 16.258], [-1.981, 4.036, 16.324], [-0.475, 7.2, 17.496], [0.666, 1.748, 17.531], [-4.708, 6.083, 17.316], [-2.021, 5.432, 18.666], [1.946, 6.381, 18.668], [-6.188, 4.348, 18.827], [-2.024, 2.794, 18.798], [-7.115, 6.853, 18.285], [-3.185, 7.859, 18.601]]}}, {"contact_face": "(10-11)", "contact_strains_percent": [4.2, -1.1], "area_angstrom2": 56.9, "formula": "C60Pt22Sb20Si66", "electron_barrier_eV": 0.53, "hole_barrier_eV": 1.69, "interface_energy_J_per_m2": 0.92, "rough_electron_barriers_at_the_semiconductors_upper_and_lower_faces_from_the_field_in_its_middle_eV": [0.27, 0.79], "k_mesh": [4, 4, 1], "largest_force_eV_per_angstrom": 0.113, "relaxation_settled": true, "thickest_mixed_layer_angstrom": 0.0, "contact_atoms": 42, "contact_atoms_over_3.6_angstrom_from_the_semiconductors": 30, "structure_from_the_learned_potential": {"lattice_angstrom": [[3.079, 6.157, 0.0], [-6.157, 6.157, 0.0], [1.18, -2.391, 39.592]], "species": ["Pt", "Pt", "Sb", "Sb", "Sb", "Sb", "Pt", "Pt", "Pt", "Pt", "Pt", "Pt", "Si", "Si", "Si", "Si", "Si", "Si", "C", "C", "C", "C", "C", "C", "Si", "Si", "Si", "Si", "Si", "Si", "C", "C", "C", "C", "C", "C", "Si", "Si", "Si", "Si", "Si", "Si", "C", "C", "C", "C", "C", "C", "Si", "Si", "Si", "Si", "Si", "Si", "C", "C", "C", "C", "C", "C", "Si", "Si", "Si", "Si", "Si", "Si", "C", "C", "C", "C", "C", "C", "Si", "Si", "Si", "Si", "Si", "Si", "C", "C", "C", "C", "C", "C", "Si", "Si", "Si", "Si", "Si", "Si", "C", "C", "C", "C", "C", "C", "Si", "Si", "Si", "Si", "Si", "Si", "C", "C", "C", "C", "C", "C", "Si", "Si", "Si", "Si", "Si", "Si", "C", "C", "C", "C", "C", "C", "Si", "Si", "Si", "Si", "Si", "Si", "C", "C", "C", "C", "C", "C", "Si", "Si", "Si", "Si", "Si", "Si", "Pt", "Pt", "Sb", "Sb", "Sb", "Sb", "Pt", "Pt", "Sb", "Sb", "Pt", "Pt", "Sb", "Sb", "Pt", "Pt", "Sb", "Sb", "Pt", "Pt", "Sb", "Sb", "Pt", "Pt", "Sb", "Sb", "Pt", "Pt", "Sb", "Sb"], "cartesian_positions_angstrom": [[1.33, 6.067, -17.662], [-1.749, 9.145, -17.662], [-3.479, 7.516, -16.183], [-0.401, 4.438, -16.183], [-3.004, 10.961, -16.11], [0.075, 7.882, -16.11], [-1.546, 6.313, -14.488], [1.532, 3.234, -14.488], [-4.57, 6.022, -14.246], [-1.491, 2.943, -14.246], [1.507, 6.177, -14.223], [-1.571, 9.256, -14.223], [-0.08, 6.17, -12.559], [-3.159, 9.248, -12.558], [-3.023, 6.164, -12.543], [0.056, 3.086, -12.543], [-6.145, 6.161, -12.54], [-3.066, 3.082, -12.54], [-3.086, 7.71, -11.447], [-0.006, 4.632, -11.446], [-3.092, 10.779, -11.438], [-0.012, 7.7, -11.437], [0.016, 1.543, -11.439], [-3.062, 4.622, -11.439], [1.54, 7.7, -10.357], [-1.539, 10.778, -10.359], [1.531, 4.63, -10.349], [-1.548, 7.708, -10.35], [-1.535, 4.62, -10.347], [-4.614, 7.699, -10.347], [-1.538, 3.08, -9.263], [1.537, 3.085, -9.263], [-1.542, 6.164, -9.263], [-1.539, 9.244, -9.264], [-4.616, 6.158, -9.264], [1.539, 6.166, -9.262], [-3.079, 3.082, -8.17], [-3.079, 6.16, -8.169], [-3.079, 9.243, -8.171], [-0.0, 3.081, -8.169], [0.001, 0.003, -8.171], [-0.001, 6.164, -8.17], [-0.0, 4.622, -7.082], [-3.08, 10.78, -7.08], [-3.079, 7.702, -7.082], [-0.0, 7.701, -7.08], [0.001, 1.542, -7.08], [-3.077, 4.621, -7.08], [-1.539, 1.541, -5.99], [-1.538, 4.62, -5.989], [-4.617, 7.698, -5.99], [-1.539, 10.777, -5.99], [1.539, 4.62, -5.989], [-1.54, 7.699, -5.99], [-1.54, 3.08, -4.901], [-1.54, 6.159, -4.901], [-1.54, 9.237, -4.901], [-4.618, 6.159, -4.901], [1.539, 3.08, -4.901], [1.539, 6.159, -4.901], [3.079, 6.157, -3.81], [0.0, 3.079, -3.81], [0.0, 6.157, -3.81], [0.0, 9.236, -3.81], [-3.079, 6.157, -3.81], [-3.079, 9.236, -3.81], [0.0, 1.539, -2.721], [0.0, 4.618, -2.721], [0.0, 7.696, -2.721], [-3.079, 4.618, -2.721], [-3.079, 7.696, -2.721], [-3.079, 10.775, -2.721], [-1.539, 10.775, -1.633], [-4.618, 7.696, -1.633], [1.539, 4.618, -1.633], [1.539, 7.696, -1.633], [-1.539, 4.618, -1.633], [-1.539, 7.696, -1.633], [-4.618, 6.157, -0.544], [1.539, 3.079, -0.544], [1.539, 6.157, -0.544], [-1.539, 3.079, -0.544], [-1.539, 6.157, -0.544], [-1.539, 9.236, -0.544], [0.0, 9.236, 0.544], [-3.079, 6.157, 0.544], [-3.079, 9.236, 0.544], [3.079, 6.157, 0.544], [0.0, 3.079, 0.544], [0.0, 6.157, 0.544], [-3.079, 4.618, 1.633], [-3.079, 7.696, 1.633], [-3.079, 10.775, 1.633], [0.0, 1.539, 1.633], [0.0, 4.618, 1.633], [0.0, 7.696, 1.633], [1.539, 7.696, 2.721], [-1.539, 4.618, 2.721], [-1.539, 7.696, 2.721], [-1.539, 10.775, 2.721], [-4.618, 7.696, 2.721], [1.539, 4.618, 2.721], [-1.539, 3.079, 3.81], [-1.539, 6.157, 3.81], [-1.539, 9.236, 3.81], [-4.618, 6.157, 3.81], [1.539, 3.079, 3.81], [1.539, 6.157, 3.81], [3.081, 6.155, 4.896], [0.002, 3.076, 4.895], [-0.004, 6.158, 4.896], [0.002, 9.233, 4.896], [-3.076, 6.154, 4.895], [-3.082, 9.236, 4.896], [-0.009, 4.616, 5.99], [-3.088, 7.695, 5.99], [0.02, 1.537, 5.991], [-3.059, 4.615, 5.992], [-3.087, 10.773, 5.997], [-0.008, 7.695, 5.997], [-1.522, 1.535, 7.051], [-4.601, 4.614, 7.051], [1.51, 4.62, 7.079], [-1.568, 7.699, 7.079], [-1.524, 4.612, 7.1], [-4.603, 7.69, 7.101], [1.532, 6.165, 8.156], [-1.547, 9.244, 8.156], [-1.515, 3.05, 8.17], [-4.593, 6.129, 8.171], [-1.554, 6.168, 8.2], [1.524, 3.089, 8.201], [-3.063, 9.604, 9.219], [0.015, 6.525, 9.219], [-3.08, 12.111, 9.219], [-0.002, 9.032, 9.219], [-0.006, 2.908, 9.292], [-3.084, 5.986, 9.292], [0.117, 1.287, 11.056], [-2.962, 4.366, 11.056], [-0.228, 4.743, 11.149], [-3.307, 7.822, 11.149], [0.615, 8.013, 11.96], [-2.464, 11.092, 11.96], [-1.535, 6.552, 12.722], [1.543, 3.474, 12.722], [-2.922, 4.631, 14.174], [0.156, 1.553, 14.174], [0.469, 7.622, 14.589], [-2.609, 10.7, 14.589], [-2.28, 8.078, 14.803], [0.799, 5.0, 14.803], [-1.143, 3.426, 15.875], [-4.222, 6.504, 15.875], [-2.745, 10.781, 17.305], [0.333, 7.703, 17.305], [0.604, 4.785, 17.564], [-2.474, 7.864, 17.564], [0.891, 2.1, 17.739], [-2.187, 5.179, 17.739], [-0.84, 9.64, 18.933], [2.239, 6.561, 18.933], [0.472, 4.748, 20.278], [-2.607, 7.827, 20.278], [-2.384, 4.992, 20.684], [0.695, 1.913, 20.684], [-2.037, 2.269, 20.677], [-5.115, 5.348, 20.677]]}, "structure_relaxed_in_r2scan": {"lattice_angstrom": [[3.079, 6.157, 0.0], [-6.157, 6.157, 0.0], [1.213, -2.417, 39.529]], "species": ["Pt", "Pt", "Sb", "Sb", "Sb", "Sb", "Pt", "Pt", "Pt", "Pt", "Pt", "Pt", "Si", "Si", "Si", "Si", "Si", "Si", "C", "C", "C", "C", "C", "C", "Si", "Si", "Si", "Si", "Si", "Si", "C", "C", "C", "C", "C", "C", "Si", "Si", "Si", "Si", "Si", "Si", "C", "C", "C", "C", "C", "C", "Si", "Si", "Si", "Si", "Si", "Si", "C", "C", "C", "C", "C", "C", "Si", "Si", "Si", "Si", "Si", "Si", "C", "C", "C", "C", "C", "C", "Si", "Si", "Si", "Si", "Si", "Si", "C", "C", "C", "C", "C", "C", "Si", "Si", "Si", "Si", "Si", "Si", "C", "C", "C", "C", "C", "C", "Si", "Si", "Si", "Si", "Si", "Si", "C", "C", "C", "C", "C", "C", "Si", "Si", "Si", "Si", "Si", "Si", "C", "C", "C", "C", "C", "C", "Si", "Si", "Si", "Si", "Si", "Si", "C", "C", "C", "C", "C", "C", "Si", "Si", "Si", "Si", "Si", "Si", "Pt", "Pt", "Sb", "Sb", "Sb", "Sb", "Pt", "Pt", "Sb", "Sb", "Pt", "Pt", "Sb", "Sb", "Pt", "Pt", "Sb", "Sb", "Pt", "Pt", "Sb", "Sb", "Pt", "Pt", "Sb", "Sb", "Pt", "Pt", "Sb", "Sb"], "cartesian_positions_angstrom": [[1.283, 6.078, -17.601], [-1.796, 9.157, -17.601], [-3.464, 7.498, -16.1], [-0.385, 4.419, -16.1], [-3.034, 10.988, -16.076], [0.044, 7.909, -16.076], [-1.551, 6.351, -14.482], [1.527, 3.273, -14.482], [-4.597, 5.994, -14.238], [-1.518, 2.916, -14.238], [1.516, 6.197, -14.213], [-1.563, 9.276, -14.213], [-0.094, 6.162, -12.539], [-3.173, 9.241, -12.539], [-3.022, 6.152, -12.528], [0.057, 3.074, -12.528], [-6.139, 6.16, -12.511], [-3.061, 3.082, -12.511], [-3.082, 7.701, -11.44], [-0.003, 4.623, -11.44], [-3.092, 10.775, -11.429], [-0.013, 7.697, -11.429], [0.016, 1.537, -11.427], [-3.062, 4.615, -11.426], [1.539, 7.695, -10.354], [-1.54, 10.774, -10.354], [1.531, 4.628, -10.345], [-1.547, 7.706, -10.346], [-1.533, 4.611, -10.34], [-4.612, 7.69, -10.34], [-1.537, 3.073, -9.254], [1.538, 3.08, -9.257], [-1.541, 6.159, -9.258], [-1.539, 9.24, -9.255], [-4.614, 6.152, -9.254], [1.539, 6.162, -9.254], [-3.078, 3.079, -8.168], [-3.077, 6.155, -8.166], [-3.08, 9.239, -8.169], [0.001, 3.076, -8.167], [0.001, 0.0, -8.168], [-0.002, 6.16, -8.168], [0.0, 4.618, -7.078], [-3.079, 10.776, -7.076], [-3.079, 7.697, -7.078], [-0.0, 7.697, -7.076], [0.002, 1.538, -7.075], [-3.077, 4.617, -7.075], [-1.539, 1.539, -5.989], [-1.538, 4.618, -5.988], [-4.617, 7.696, -5.988], [-1.539, 10.774, -5.989], [1.539, 4.618, -5.989], [-1.54, 7.697, -5.989], [-1.539, 3.078, -4.897], [-1.539, 6.157, -4.897], [-1.539, 9.235, -4.897], [-4.617, 6.156, -4.897], [1.539, 3.078, -4.897], [1.539, 6.157, -4.897], [3.079, 6.157, -3.81], [0.0, 3.079, -3.81], [0.0, 6.157, -3.81], [0.0, 9.236, -3.81], [-3.079, 6.157, -3.81], [-3.079, 9.236, -3.81], [0.0, 1.539, -2.721], [0.0, 4.618, -2.721], [0.0, 7.696, -2.721], [-3.079, 4.618, -2.721], [-3.079, 7.696, -2.721], [-3.079, 10.775, -2.721], [-1.539, 10.775, -1.633], [-4.618, 7.696, -1.633], [1.539, 4.618, -1.633], [1.539, 7.696, -1.633], [-1.539, 4.618, -1.633], [-1.539, 7.696, -1.633], [-4.618, 6.157, -0.544], [1.539, 3.079, -0.544], [1.539, 6.157, -0.544], [-1.539, 3.079, -0.544], [-1.539, 6.157, -0.544], [-1.539, 9.236, -0.544], [0.0, 9.236, 0.544], [-3.079, 6.157, 0.544], [-3.079, 9.236, 0.544], [3.079, 6.157, 0.544], [0.0, 3.079, 0.544], [0.0, 6.157, 0.544], [-3.079, 4.618, 1.633], [-3.079, 7.696, 1.633], [-3.079, 10.775, 1.633], [0.0, 1.539, 1.633], [0.0, 4.618, 1.633], [0.0, 7.696, 1.633], [1.539, 7.696, 2.721], [-1.539, 4.618, 2.721], [-1.539, 7.696, 2.721], [-1.539, 10.775, 2.721], [-4.618, 7.696, 2.721], [1.539, 4.618, 2.721], [-1.539, 3.079, 3.81], [-1.539, 6.157, 3.81], [-1.539, 9.236, 3.81], [-4.618, 6.157, 3.81], [1.539, 3.079, 3.81], [1.539, 6.157, 3.81], [3.081, 6.153, 4.898], [0.002, 3.076, 4.896], [-0.004, 6.159, 4.896], [0.002, 9.232, 4.898], [-3.076, 6.155, 4.896], [-3.082, 9.237, 4.896], [-0.011, 4.618, 5.984], [-3.09, 7.697, 5.984], [0.021, 1.536, 5.986], [-3.057, 4.614, 5.987], [-3.088, 10.771, 5.995], [-0.009, 7.693, 5.996], [-1.518, 1.536, 7.048], [-4.597, 4.614, 7.048], [1.505, 4.62, 7.076], [-1.574, 7.698, 7.076], [-1.524, 4.612, 7.103], [-4.603, 7.69, 7.103], [1.535, 6.166, 8.141], [-1.543, 9.245, 8.141], [-1.515, 3.048, 8.166], [-4.594, 6.127, 8.166], [-1.559, 6.168, 8.195], [1.52, 3.089, 8.195], [-3.061, 9.601, 9.195], [0.017, 6.522, 9.195], [-3.082, 12.116, 9.214], [-0.004, 9.037, 9.214], [-0.011, 2.917, 9.293], [-3.09, 5.996, 9.294], [0.116, 1.288, 11.057], [-2.962, 4.366, 11.057], [-0.263, 4.789, 11.168], [-3.341, 7.868, 11.168], [0.629, 8.042, 11.993], [-2.45, 11.12, 11.993], [-1.561, 6.672, 12.741], [1.517, 3.593, 12.741], [-2.946, 4.775, 14.159], [0.132, 1.696, 14.159], [0.498, 7.613, 14.615], [-2.58, 10.691, 14.615], [-2.226, 8.106, 14.854], [0.852, 5.028, 14.854], [-1.213, 3.549, 15.804], [-4.292, 6.628, 15.804], [-2.757, 10.818, 17.294], [0.322, 7.74, 17.294], [0.617, 4.728, 17.577], [-2.461, 7.806, 17.577], [0.949, 2.091, 17.775], [-2.13, 5.169, 17.775], [-0.855, 9.654, 18.881], [2.223, 6.576, 18.881], [0.446, 4.697, 20.281], [-2.632, 7.776, 20.281], [-2.404, 4.929, 20.74], [0.675, 1.85, 20.74], [-2.052, 2.235, 20.644], [-5.131, 5.314, 20.644]]}}], "notes_on_the_results": {"notes": ["the search could add or remove atoms at the chemical potentials given, as if from a reservoir, and the interface energy includes what that gained; had the two crystals been their only source, with pure elements left over, the same cells would give 1.31 J/m², or less if those elements reacted in turn"]}, "run_times": ["structure search with the learned potential PET-MAD, 2 runs (168 to 191 atoms): 645 to 916 s each on 16 vCPUs (AMD EPYC).", "r²SCAN relaxation in our DFT code, 2 runs (168 to 191 atoms): 296 to 368 s each on 16 vCPUs (Intel Xeon).", "r²SCAN single point in our DFT code (191 atoms): 1,405 s on 16 vCPUs (Intel Xeon).", "r²SCAN single point in our DFT code (168 atoms): 286 s on 16 vCPUs (Intel Xeon)."]}